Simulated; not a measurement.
{"formula": "NaTl2PaTe4", "space_group": "P2/m", "property": "electric field gradients and quadrupole couplings", "method": {"name": "r²SCAN+rVV10", "program": "dft", "known_error": "In our tests on 74 crystals, 83 quadrupole couplings of various elements lay typically 10% from the measured ones, and within 25% four times in five, though small ones can be far off."}, "notes": ["The gradients are for atoms at rest. Vzz is the tensor's principal value of largest size. A coupling is the size of eQVzz/h, for the isotope's tabulated quadrupole moment Q (Stone, IAEA, INDC(NDS)-0833, 2021). A site's number counts its element's sites in the structure's order.", "Spin–orbit coupling is left out, which can move the gradients at and beside Tl, Pa and Te. In our tests it moved some heavy elements' by next to nothing, and Bi's in Bi₂Se₃ by over half.", "We haven't compared a gradient at Tl1 and Tl2 with measurement, so the known error doesn't cover it.", "The remaining notes are on the crystal's structure and ground state.", "Few compounds of Pa have been made, so a missing competing phase is likelier than usual.", "The ground state's two gaps alone don't show whether spin–orbit coupling has inverted the bands.", "With spin–orbit coupling a gap in r²SCAN+rVV10 is usually too narrow, unless the bands are inverted, so it needn't be nearer the real one than the gap without."], "caution": "Some of these results are doubtful; see the notes after them.", "values": {"sites": {"Na": {"Vzz_1e21_V_per_m2": -0.132, "asymmetry": 0.76, "Vzz_axis": "at 49° to its shortest bond (to Te)", "isotope": "23Na", "quadrupole_coupling_size_MHz": 0.332, "highest_NQR_line_MHz": 0.182}, "Tl1": {"Vzz_1e21_V_per_m2": -4.94, "asymmetry": 0.52}, "Tl2": {"Vzz_1e21_V_per_m2": -3.02, "asymmetry": 0.27}, "Pa": {"Vzz_1e21_V_per_m2": null}, "Te1": {"Vzz_1e21_V_per_m2": -7.23, "asymmetry": 0.81}, "Te2": {"Vzz_1e21_V_per_m2": 6.13, "asymmetry": 0.62}}}, "structure": {"cell": {"a": 7.651, "b": 4.493, "c": 8.37, "beta": 107.26}, "sites": [["Na", "1a", 0, 0, 0], ["Tl", "1f", 0, 0.5, 0.5], ["Tl", "1g", 0.5, 0, 0.5], ["Pa", "1e", 0.5, 0.5, 0], ["Te", "2m", 0.2753, 0, 0.7855], ["Te", "2n", 0.2631, 0.5, 0.2181]], "relaxed_in": "r²SCAN+rVV10", "starting_structure": "a calculated one from the Alexandria database"}, "ground_state": {"method": "r²SCAN+rVV10", "program": "dft", "energy_above_hull_meV_per_atom": 8, "magnetic_order": "none"}, "notes_on_the_results": {"notes": ["In 10²¹ V/m², Vzz comes out as −24.7 (asymmetry 0.51) at Pa. That isn't given as a value, since the f shell may be partly filled, and this calculation can't be relied on for which of its orbitals are filled.", "Where the asymmetry is near 1, Vzz's sign and axis say little.", "The remaining notes are on the crystal's structure and ground state.", "In r²SCAN+rVV10, a gap as narrow as this crystal's is often half the real one, or less."]}, "run_times": {"this_property": ["r²SCAN+rVV10 single point with electric field gradients (8 atoms, 140 k-points): 43 s on 4 vCPUs (Intel Xeon)."]}}